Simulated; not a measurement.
{"formula": "ZnMoO2", "space_group": "R-3m", "property": "band gap", "method": {"name": "HSE06, without phonons or spin–orbit coupling", "program": "dft", "known_error": "In our tests HSE06 left no gap in two magnets that are measured to have one of about 1 eV or more."}, "notes": ["The calculation keeps the crystal's symmetry, so it could miss a gap that needs orbitals or charges to order, or atoms to pair.", "Spin–orbit coupling, which is left out, can open a gap in a partly filled 4d or 5d shell.", "An atomic sphere holds only a third to three quarters of a 4d or 5d ion's spin.", "The remaining notes are on the crystal's structure and ground state.", "A non-collinear magnetic order, of which none was calculated, may be lower.", "r²SCAN+U can choose the wrong magnetic order, or give one to a crystal that really has none."], "caution": "The crystal's structure or ground state is in some doubt; see the notes after the results.", "values": {"band_gap_eV": 0.0, "sizes_of_the_largest_moments_within_atomic_spheres_μB": {"Mo": 1.63}}, "structure": {"cell": {"a": 3.168, "c": 18.566}, "sites": [["Zn", "3a", 0, 0, 0], ["Mo", "3b", 0, 0, 0.5], ["O", "6c", 0, 0, 0.1075]], "relaxed_in": "r²SCAN+U (U = 2.7 eV on Mo)", "starting_structure": "a calculated one from the Alexandria database"}, "ground_state": {"method": "r²SCAN+U", "program": "dft", "energy_above_hull_meV_per_atom": 293, "band_gap_eV": 0.0, "magnetic_order": "antiferromagnetic"}, "notes_on_the_results": {"notes": ["The valence and conduction bands overlap, by at least 0.63 eV.", "The remaining notes are on the crystal's structure and ground state.", "The lowest calculated mixture of competing phases rests on the fitted energy of Mo, with which that metal's compounds are usually off by 0.1 eV for each of its atoms, and seldom by over 0.3. Alloys and other metal-rich compounds of Mo are left out in r²SCAN+U, and one of them might lower the mixture.", "In its magnetic order, a distortion strains the crystal by up to 1.5% and shifts atoms by up to 0.06 Å, which is averaged out in the structure that is given.", "The crystal comes out as a metal with its U, which suits insulators: a U favours moments, and an order of charges or orbitals that would open a gap can be missed.", "A U works against bonds between atoms of Mo or W, and favours moments in their place: in our tests with r²SCAN, it removed the pairs of MoO₂'s measured structure, and took the real La₂Mo₂O₇ from 9 to 67 meV per atom above the hull. Here such atoms have moments and lie near enough to bond, so those moments, the structure and any gap may be false, and the crystal may seem more stable than it is."]}, "run_times": {"this_property": ["HSE06 single point with band energies, 2 runs (16 atoms, 75 k-points, bands at 3 k-points, spin-polarised): 5.4 to 6.2 min each on 16 vCPUs (AMD EPYC).", "PBEsol+U single point, 2 runs (16 atoms, 15 k-points, spin-polarised): 8 s each on 4 vCPUs (AMD EPYC).", "PBEsol+U search for the lowest filling of the orbitals (16 atoms, 15 k-points, spin-polarised, light settings): 7 s on 4 vCPUs (AMD EPYC).", "Together these used 3.1 vCPU-hours."]}}